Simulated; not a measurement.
{"formula": "CsTlHfF6", "space_group": "P312", "property": "spin–orbit splittings at the band edges", "method": {"name": "r²SCAN with spin–orbit coupling", "program": "dft", "known_error": "In our tests on 11 semiconductors with no atom heavier than tellurium, r²SCAN's split-off energies were typically 5% under the measured ones (in Carrier and Wei, arXiv:cond-mat/0403409), while its gaps are usually too narrow, and its spin splittings have had only one test against measurement (Sakano et al., arXiv:1205.3005)."}, "notes": ["The bands, and so the gap, were made self-consistent with spin–orbit coupling, with no atom moved.", "Coordinates of k are in the reciprocal axes of the conventional cell.", "The remaining notes are on the crystal's structure and ground state.", "The gap of a halide in r²SCAN is typically 25 to 35% too narrow, by our tests.", "With spin–orbit coupling a gap in r²SCAN is usually too narrow, so it needn't be nearer the real one than the gap without."], "values": {"r²SCAN_gap_without_the_coupling_eV": 5.51, "r²SCAN_gap_with_the_coupling_eV": 5.27, "valence_top_at": "near k = (0.33, 0.33, 0.46)", "conduction_bottom_at": "near k = (0.04, 0.04, 0.5)", "valence_spin_splitting_meV": 8, "conduction_spin_splitting_meV": 18, "conduction_spin_splitting_coefficient_α_eV_Å": 0.12}, "structure": {"cell": {"a": 6.631, "c": 5.589}, "sites": [["Cs", "1a", 0, 0, 0], ["Tl", "1d", "1/3", "2/3", 0.5], ["Hf", "1f", "2/3", "1/3", 0.5], ["F", "6l", 0.4174, 0.0812, 0.7015]], "relaxed_in": "r²SCAN", "starting_structure": "a calculated one from the Alexandria database"}, "ground_state": {"method": "r²SCAN", "program": "dft", "energy_above_hull_meV_per_atom": 47, "magnetic_order": "none"}, "notes_on_the_results": {"notes": ["Without the coupling, neither edge is a threefold level that lies clear of the other bands, so no split-off energy is given.", "Spins at the valence edge: the band's two branches lie 8.5 meV apart. The edge is a valley away from the k-points at which time reversal makes them meet, so it has no linear coefficient.", "Spins at the conduction edge: the band's two branches lie 18 meV apart. The edge lies 0.079 Å⁻¹ from A, where time reversal makes them meet, and 3.0 meV lower than the band there. Near A they part by 2αk, with a linear coefficient α of 0.12 eV Å across [0 0 1] and next to nothing along it. The spins point towards the point or away from it, in a radial pattern. Their component along any one axis makes up at most 50% of their squared length, with each direction of k weighted by its splitting squared. Rashba's pattern makes up 0% of the spins' squared length, with the same weights."]}, "run_times": {"this_property": ["r²SCAN+SOC single point with band energies (9 atoms, 4×4×4 k-mesh, with a search for the band edges over many further k-points): 12 s on 16 vCPUs (AMD EPYC)."]}}